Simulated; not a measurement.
{"formula": "CaCu2Ge2", "space_group": "I4/mmm", "property": "Bader charges", "method": {"name": "r²SCAN, with Bader's analysis of the density", "program": "our DFT code", "known_error": "In our tests on over 100 crystals, our DFT code's and VASP's mean charges of an element differed by 0.01 e in the median, and by about 0.3 e at most, in perchlorates, where our DFT code's match a calculation with all the electrons."}, "notes": ["A Bader charge is not an oxidation state: in a salt it's usually smaller, and in an alloy it also counts how the atoms share the space.", "Our own script averages the atoms' charges, and gives any maximum of the density on a bond between two like atoms of a non-metal or metalloid to those atoms.", "Electrons between the atoms, as in an electride, count as an atom's unless the density has a maximum there."], "structure": {"cell": {"a": 4.114, "c": 10.177}, "sites": [["Ca", "2a", 0, 0, 0], ["Cu", "4d", 0, 0.5, 0.25], ["Ge", "4e", 0, 0, 0.3778]], "relaxed_in": "r²SCAN", "starting_structure": "a calculated one from the Materials Project"}, "values": {"mean_charges_e": {"Ca": 1.4, "Cu": -0.14, "Ge": -0.56}, "mean_basin_volumes_Å3": {"Ca": 13.6, "Cu": 15.1, "Ge": 21.2}}, "ground_state": {"method": "r²SCAN", "program": "our DFT code", "energy_above_hull_meV_per_atom": 0, "magnetic_order": "none"}, "run_times": {"this_property": ["Our DFT code, r²SCAN single point with Bader charges (5 atoms, 1,125 k-points): 10 s on 4 vCPUs (AMD EPYC)."]}}